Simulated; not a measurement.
{"material": "amorphous Ge₄₄Ag₂₁Te₃₅", "nominal_atomic_percent": {"Ag": 21.0, "Ge": 44.0, "Te": 35.0}, "how_its_cells_were_made": "The learned potential PET-MAD-S 1.6 cooled 6 melts of about 100 atoms (starting temperature 1000 to 1100 K) at 7.5 to 8.5 K/ps, under 1 GPa and with its pressure corrected to DFT's, to 45% of their starting temperature, and then to 300 K in a few ps. VASP, in r²SCAN+rVV10 without spin, then relaxed each glass's atoms and volume at 0 K. The melts were cooled under a load, which was chosen to bring six trial glasses near their measured densities. So fast a quench leaves more disorder than a real glass has, and the composition may really crystallise or unmix.", "cells": 6, "density": {"method": "The volume that VASP's r²SCAN+rVV10 gave after the learned potential's quench.", "known_error": "It was about 4% under the measured density in 32 chalcogenide glasses and films.", "g_per_cm3": 6.25}, "thermal_conductivity": {"method": "Calculated by the harmonic theory of Allen and Feldman, in r²SCAN+rVV10 without spin, by our plane-wave PAW DFT code. That relaxed each cell's atoms again at its volume, to 0.003 eV/Å, and found its force constants by perturbation theory, at 420 eV and Γ. They were interpolated to 4×4×4 wavevectors. The long-ranged forces of the Born charges are left out in every cell, where the filled and empty levels at that k-point, which may be a defect's, lie within 0.5 eV, and the levels there are smeared by 0.05 eV. A mode's diffusivity sums its couplings to the others by the heat flux, and we gave that sum's delta function a Gaussian's standard deviation of 0.32 to 0.36 meV, which is four spacings of the lower half of the modes. The modes have Bose–Einstein statistics, and the structure is frozen at every temperature. Anharmonicity, the long free paths of sound waves, any electrons' heat and a film's interfaces are left out.", "known_error": "It usually reads low, and it failed its check on changes. For about 35 chalcogenide glasses and films at room temperature, it gave a median of about 0.75 of the measured value, and 0.6 to 1.15 for eight in ten. Most bulk selenides read about 0.7, as did Ge₂Sb₂Te₅, the best-measured film, while one laboratory's films and two Te-rich glasses mostly read high. It followed the changes among bulk Ge–Ga–Se glasses, but among like tellurides it did worse than assuming none. Other temperatures are unchecked, and many such glasses soften or crystallise below 600 K.", "numerical_tests": "In tests on about ten chalcogenide cells, another k-point moved the value at 300 K by up to 4%, and the recommended 500 eV by about 1% at most. Leaving out the Born charges' forces lowered it by 2 to 6%. VASP's force constants, with our own sum, gave 7% more in one cell. Twice the atoms moved GeSe₂'s by −1 ± 3%.", "at_300_k_w_per_m_k": 0.196, "its_standard_error_over_the_cells": 0.003, "by_cell_at_300_k_w_per_m_k": {"1": 0.202, "2": 0.199, "3": 0.192, "4": 0.192, "5": 0.204, "6": 0.185}, "thermal_diffusivity_at_300_k_mm2_per_s": 0.129, "by_temperature_w_per_m_k": {"100 K": 0.179, "150 K": 0.189, "200 K": 0.193, "250 K": 0.195, "300 K": 0.196, "400 K": 0.197, "500 K": 0.197, "600 K": 0.197}}, "minimum_thermal_conductivity": {"method": "Cahill and Pohl's formula, for comparison, with the speeds of sound from Voigt's averages of VASP's r²SCAN+rVV10 elastic constants. For those a learned potential proposed how the ions follow a strain.", "known_error": "It reads high. For about 35 chalcogenides, the value at 300 K was a median 1.3 times the measured one, and 1.1 to 2.1 for eight in ten. Such cells' Young's moduli average about 14% under the measured ones, so the speeds are probably a little low.", "longitudinal_and_transverse_speeds_km_per_s": [3.02, 1.59], "at_300_k_w_per_m_k": 0.38, "at_high_temperature_w_per_m_k": 0.39}, "thermodynamics": {"method": "Our harmonic sums over the same r²SCAN+rVV10 modes of our DFT code, at constant volume.", "known_error": "They weren't checked against measurements. They leave out anharmonicity, expansion, the glass transition and the configurational entropy.", "heat_capacity_j_per_g_k": {"100 K": 0.195, "150 K": 0.222, "200 K": 0.234, "250 K": 0.24, "300 K": 0.243, "400 K": 0.247, "500 K": 0.248, "600 K": 0.249}, "vibrational_entropy_at_300_k_j_per_k_and_mole_of_atoms": 45.0, "zero_point_energy_mev_per_atom": 21.5}, "vibrations": {"method": "Our sums over the same harmonic r²SCAN+rVV10 modes and Allen–Feldman diffusivities of our DFT code, with the cells pooled. A participation ratio is 1 where all atoms share a mode's energy equally.", "known_error": "They weren't checked against measurements. In four cells of various glasses, VASP's wavenumbers agreed within about 5 cm⁻¹ (root mean square). So small a cell describes the lowest band poorly, and overstates a localised mode's participation ratio.", "columns": ["per cent of the modes", "their mean diffusivity in mm²/s", "per cent of the conductivity at 300 K", "their mean participation ratio at Γ"], "by_wavenumber_per_cm": {"0 to 20": [1.9, 0.515, 7.8, 0.2], "20 to 40": [9.7, 0.259, 20.1, 0.36], "40 to 60": [13.8, 0.22, 24.3, 0.47], "60 to 80": [13.8, 0.176, 19.4, 0.5], "80 to 100": [9.6, 0.132, 10.1, 0.43], "100 to 120": [8.2, 0.107, 7.0, 0.34], "120 to 140": [7.6, 0.077, 4.6, 0.31], "140 to 160": [6.9, 0.05, 2.7, 0.26], "160 to 180": [7.6, 0.034, 2.0, 0.18], "180 to 200": [7.0, 0.023, 1.2, 0.15], "200 to 220": [5.2, 0.014, 0.5, 0.1], "220 to 240": [4.0, 0.01, 0.3, 0.08], "240 to 260": [3.0, 0.008, 0.2, 0.07], "260 to 280": [1.3, 0.002, 0.0, 0.04], "280 to 300": [0.4, 0.004, 0.0, 0.03]}}, "run_times": ["r²SCAN+rVV10 relaxation, perturbation theory and Allen–Feldman sums in our DFT code, 6 runs (97 to 103 atoms): 2,898 to 3,772 s each on 16 vCPUs (AMD EPYC)."]}